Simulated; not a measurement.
{"formula": "C4H5N9Zn", "space_group": "P2_1/c", "property": "point defect", "of": {"defect": "O on N's site", "site": ["N", "4e", 0.3088, 0.7383, 0.2748]}, "method": {"name": "r²SCAN+rVV10 supercell at one k-point, searched from several starting structures in PBEsol, corrected for its size, and set against HSE06's band edges", "program": "VASP 6.6.1, with our DFT code for the band edges and the permittivity, and pydefect 0.10.1 for the correction"}, "notes": ["Only the nearest neighbours are listed, so longer bonds may be left out.", "The remaining notes are on the crystal's structure and ground state.", "The gap in r²SCAN+rVV10 is typically 20 to 30% too narrow, by our tests."], "caution": "Some of these results are doubtful; see the notes after them.", "structure": {"cell": {"a": 7.669, "b": 13.681, "c": 10.192, "beta": 129.6}, "sites": [["Zn", "4e", 0.0185, 0.1363, 0.4586], ["C", "4e", 0.016, 0.7462, 0.7954], ["C", "4e", 0.2111, 0.6958, 0.8259], ["C", "4e", 0.4375, 0.571, 0.3167], ["C", "4e", 0.4578, 0.6633, 0.4025], ["N", "4e", 0.0784, 0.2287, 0.634], ["N", "4e", 0.0969, 0.1818, 0.3172], ["N", "4e", 0.246, 0.5472, 0.1635], ["N", "4e", 0.2548, 0.2085, 0.2075], ["N", "4e", 0.2819, 0.0418, 0.6305], ["N", "4e", 0.2647, 0.1548, 0.316], ["N", "4e", 0.3088, 0.7383, 0.2748], ["N", "4e", 0.4104, 0.5002, 0.6224], ["N", "4e", 0.4871, 0.0699, 0.7587], ["H", "4e", 0.1506, 0.6304, 0.7458], ["H", "4e", 0.3324, 0.671, 0.9583], ["H", "4e", 0.3954, 0.721, 0.7493], ["H", "4e", 0.3651, 0.1854, 0.0093], ["H", "4e", 0.4034, 0.6481, 0.477]], "relaxed_in": "r²SCAN+rVV10", "starting_structure": "a measured one from the Crystallography Open Database"}, "values": {"stable_charges": null, "transition_levels": null, "formation_energy_with_fermi_level_at_valence_band_top_eV": null, "formation_energy_with_fermi_level_in_mid_gap_eV": null}, "ground_state": {"method": "r²SCAN+rVV10", "program": "our DFT code", "energy_above_hull_meV_per_atom": 242, "magnetic_order": "none"}, "notes_on_the_results": {"notes": ["Charges from +1 to −1 were calculated, in a supercell of 152 atoms whose images lie 10.2 Å apart. There, at one mean-value k-point, away from Γ, VASP relaxed eleven defect structures with PBEsol, and then, with r²SCAN+rVV10, the best at each charge that the defect held. A relaxation stops, often at its first step in the second functional, once it is predicted to gain under 4 meV more in the first or 8 meV in the second, and that gain is counted. One that runs out of steps may have up to 50 meV left. The size correction (after Kumagai and Oba) uses a static permittivity of 3.1 to 3.7 by axis. Of three sites it is on the one that is lowest at a charge of +1, by 0.81 and 1.90 eV in PBEsol. Its other charges were started only there, and on another site its levels may differ. Of the nine sites that N has, only three were calculated.", "The band edges are HSE06's, by our DFT code, 5.6 eV apart. Aligned by the mean electrostatic potential, HSE06's valence-band top lies 0.75 eV below r²SCAN+rVV10's, and its conduction-band bottom 0.57 eV above r²SCAN+rVV10's, whose gap is 4.31 eV with the supercell's settings. Unless it is said below, a deep level stays put while those edges move, so its depth changes by that edge's shift.", "The defect's levels aren't settled, since at a charge of +1, 0 and −1 a run didn't finish or didn't settle.", "The study goes on without counting those runs of the defect, so none of the numbers below is settled. As the Fermi level rises through the gap, the defect's charge goes from +1 to 0, then −1. (+1/0) lies 2.84 eV above the valence-band top and 2.78 eV below the conduction-band bottom. (0/−1) lies 4.03 eV above the valence-band top and 1.59 eV below the conduction-band bottom.", "At a charge of +1, it has 2 C at 1.45 Å, where N had 1 H at 1.02 Å and 2 C at 1.47 Å (of which 1 H is now 1.78 Å away), and lies 0.3 Å off the site, and one H atom has moved 1.2 Å away from the defect's site. At a charge of 0, with one unpaired electron and 53% of the atoms' spin on one C, it has 1 H at 0.98 Å, where N had 1 H at 1.02 Å, and lies 0.6 Å off the site, and one H atom has moved 1.9 Å off its site. At a charge of −1, it has 1 H at 0.98 Å, where N had 1 H at 1.02 Å, and lies 0.8 Å off the site, and one H atom has moved 1.9 Å off its site.", "Formation energy, not settled: 2.19 eV with the Fermi level in mid-gap (−0.62 eV at the valence-band top and 0.63 eV at the conduction-band bottom), with chemical potentials, counted from the elements at 0 K, of −2.67 eV for O and 0.00 eV for N, in equilibrium with elemental C, solid C₃H₆N₆, solid ZnCN₂ from the Materials Project and solid ZnO from the Materials Project. By these energies the crystal can't form from H₂ and N₂ at 1000 K and 1 bar (−0.71 eV for H and −1.03 eV for N), so, of the growths that its competing phases allow, the one that needs the least of those gases is taken, whether or not it is the best. Where the energy is below zero, the defect would form until it had moved the Fermi level. These energies put the crystal 236 meV per atom above its competing phases of other formulas, so it is taken as level with them, which narrows the chemical potentials' range or fixes them.", "At a charge of 0 the defect can capture a hole from the valence-band top, which frees 2.84 eV. Its luminescence isn't settled, since its levels aren't, so these numbers are only for information. The atoms then rearrange, by 8.3 amu^½ Å in mass-weighted distance, and give 2.57 eV to phonons, so the emission peaks at 0.27 eV. Of that relaxation, 0.09 eV is the correction for the cell's size, mostly for the ions' polarisation beyond it. The motion and its forces are only those within the cell. An atom moves by 1.5 Å or more, so that distance is too long if a like site lies nearer. By the forces that set off that motion, the phonons' mean energy is 28 meV, and so the Huang–Rhys factor is 93. That makes the band 0.63 eV wide at half its height in the cold, and 0.90 eV at 300 K. The two states' parabolas cross 0.01 eV up, which is the classical barrier to capture without light. Any error in HSE06's gap passes into these energies.", "At a charge of +1, 0 and −1 at least one starting structure didn't settle, or rearranged the whole cell, and is left out.", "The remaining notes are on the crystal's structure and ground state.", "Its volume ends 7% smaller than in the measured structure from which it began. The calculation leaves out thermal and zero-point expansion."], "on_the_method": {"known_error": "Twenty donors' levels were 0.15 eV from measured ones on average, but the seven deeper than 0.1 eV were 0.4 off and the worst 1.4; formation energies were 0.5 eV off for Schottky and Frenkel pairs, nearly all in halides, and a like calculation of neutral oxygen vacancies was 0.8 eV off."}}, "run_times": {"this_property": ["Our DFT code, r²SCAN single point, 2 runs (76 atoms): 13 s (12 k-points) and 20 s (48 k-points) on 16 vCPUs (AMD EPYC).", "Our DFT code, r²SCAN single point with band energies, 3 runs (76 atoms): from 16 s (12 k-points, bands at 14 k-points) to 40 s (12 k-points, bands at 74 k-points) on 16 vCPUs (AMD EPYC), summing to 74 s.", "Our DFT code, HSE06 single point (76 atoms, 8 k-points): 3.3 min on 32 vCPUs (AMD EPYC).", "Our DFT code, r²SCAN DFPT Γ-point phonons, permittivity and Born charges with their ground state (76 atoms, 12 k-points, further k-points of its own for the field's response): 4.5 min on 16 vCPUs (AMD EPYC).", "pydefect, finite-size charge corrections, 10 runs: 2 to 3 s each on 4 vCPUs (AMD EPYC), summing to 23 s.", "Its runs, timed or not, include those on the perfect crystal, and any on an element, but not those behind its hull of competing phases."]}}